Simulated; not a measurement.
{"formula": "La2CoNi2", "space_group": "Immm", "property": "relaxed structure and formation energy", "method": {"name": "r²SCAN", "program": "dft", "known_error": "On magnetic metals in our tests, it missed measured formation enthalpies by 0.08 eV per atom and volumes by 2% on average. Its competing phases and elements may have used any of our builds. Put on one zero, their energies agreed within 0.13 meV per atom in nine of ten, but about one magnetic run in fifty ended in another state."}, "notes": ["A learned potential took the relaxation's first steps, and DFT finished it. No distortion of lower symmetry was looked for, except any that an order of spins or orbitals brings, so the crystal may be unstable against one.", "The hull is built from a list of measured and predicted phases of these elements, in the same method. Most of those were relaxed by a learned potential and then loosely by DFT, which in a few left the potential's cell as it was.", "In our tests the cohesive energies of 22 transition metals missed by 0.4 eV per atom on average, and a compound carries its elements' errors in proportion.", "The states at the Fermi level are averaged over about 0.1 eV.", "The formation energy is relative to double hcp La, ferromagnetic fcc Co (lower in r²SCAN than its usual form) and ferromagnetic fcc Ni.", "Our list of phases has no other structure of this formula, so none was compared.", "r²SCAN puts the magnetic metals Cr, Fe and Co too low in energy beside many of their compounds, so one that has been made can seem unstable, most of all where that element is among its competing phases. In our tests, the formation energies of CoSb, Co₂P, Zr₂Co, HfCo₂, FeGe, FeSi and Cr₃Si lay about 0.1 to 0.2 eV per atom above measured ones, but those of Pt's alloys with Cr or Fe (CrPt₃, FePt, FePt₃ and Fe₃Pt) lay about as far below.", "r²SCAN can give a metal moments that are too large, or that the real one lacks, and can choose the wrong order."], "structure": {"cell": {"a": 4.232, "b": 5.126, "c": 9.097}, "sites": [["La", "4i", 0, 0, 0.3151], ["Co", "2b", 0, 0.5, 0.5], ["Ni", "4g", 0, 0.2366, 0]], "relaxed_in": "r²SCAN", "before_relaxation": {"source": "a calculated one from the Alexandria database", "space_group": "Immm", "cell": {"a": 4.428, "b": 4.952, "c": 8.727}, "sites": [["La", "4i", 0, 0, 0.3108], ["Co", "2b", 0, 0.5, 0.5], ["Ni", "4g", 0, 0.2412, 0]]}}, "values": {"formation_energy_eV_per_atom": -0.151, "energy_above_hull_meV_per_atom": 60, "cohesive_energy_eV_per_atom": 4.53, "band_gap_eV": 0.0, "states_at_fermi_level_per_eV_per_atom": 0.66, "unenhanced_sommerfeld_coefficient_mJ_per_K2_per_mol_of_atoms": 1.56, "density_g_per_cm3": 7.64, "volume_Å3_per_atom": 19.73, "magnetic_order": "antiferromagnetic", "kind_of_order_is_decided_in_this_method": true, "net_moment_μB_per_formula_unit": 0.0, "dimensions_of_bonding": 3, "is_polar": false, "nearest_neighbours_Å": {"Ni–Ni": 2.43, "Co–Ni": 2.44, "La–Ni": 3.02}, "neighbours": {"La": "6 Ni (4 at 3.02 and 2 at 3.11 Å), 4 Co (2 at 3.07 and 2 at 3.56 Å) and 5 La (1 at 3.36 and 4 at 3.53 Å)", "Co": "4 Ni at 2.44 Å and 8 La (4 at 3.07 and 4 at 3.56 Å) [icosahedron]", "Ni": "2 Ni at 2.43 and 2.70 Å, 2 Co at 2.44 Å and 6 La (4 at 3.02 and 2 at 3.11 Å)"}, "lowest_mixture_of_other_formulas": [{"formula": "LaNi", "space_group": "Cmcm", "share_of_atoms": 0.8, "formation_energy_eV_per_atom": -0.264, "structure_is_from": "the Materials Project"}, {"formula": "Co", "share_of_atoms": 0.2}], "energy_above_that_mixture_meV_per_atom": 60}, "run_times": {"relaxation_and_ground_state": ["The learned potential PET-OMat, first guess at the structure, which DFT may not use (5 atoms): 8 s on 4 vCPUs (Intel Xeon).", "r²SCAN single point, 5 runs (5 atoms): from 10 s (120 k-points, spin-polarised) to 35 s (864 k-points, spin-polarised) on 4 vCPUs (AMD EPYC), summing to 93 s.", "r²SCAN single point, 5 runs (10 atoms, spin-polarised): from 11 s to 35 s (both of those: 288 k-points, light settings) on 16 vCPUs (AMD EPYC), summing to 1.7 min.", "r²SCAN relaxation, 2 runs (spin-polarised): 19 s (5 atoms, 432 k-points, 11 steps) and 56 s (10 atoms, 448 k-points, 6 steps) on 16 vCPUs (AMD EPYC).", "r²SCAN single point with band energies (10 atoms, 448 k-points, bands at 210 k-points, spin-polarised): 30 s on 16 vCPUs (AMD EPYC).", "Together these used 61 vCPU-minutes."]}}